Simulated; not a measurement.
{"formula": "CuAu", "space_group": "Pmma", "property": "Mössbauer parameters", "of": {"nucleus": "197Au"}, "method": {"name": "r²SCAN", "program": "dft", "known_error": "Those of linear gold(I) were 11 to 38% too small, and those of square-planar gold(III) up to 1.9 mm/s off, most of all where the measured one is near zero."}, "notes": ["Spin–orbit coupling is left out, which can move the gradients at and beside Au. In our tests it moved some heavy elements' by next to nothing, and Bi's in Bi₂Se₃ by over half."], "structure": {"cell": {"a": 4.515, "b": 2.815, "c": 4.577}, "sites": [["Cu", "2e", 0.25, 0, 0.2021], ["Au", "2f", 0.25, 0.5, 0.7094]], "relaxed_in": "r²SCAN", "starting_structure": "a calculated one from the Alexandria database"}, "values": {"sites": {"Au": {"isomer_shift_mm_per_s": null, "quadrupole_splitting_mm_per_s": -0.72, "Vzz_1e21_V_per_m2": -6.79, "asymmetry": 0.09, "Vzz_axis": "along b (towards a neighbouring Au)"}}}, "ground_state": {"method": "r²SCAN", "program": "dft", "energy_above_hull_meV_per_atom": 0, "magnetic_order": "none"}, "notes_on_the_results": {"notes": ["The parameters are for atoms at rest. Velocities are for the γ ray of 77.3 keV. The splitting has the sign of eQVzz, for the ground level's tabulated quadrupole moment Q of +547 mb (Stone, IAEA, INDC(NDS)-0833, 2021).", "At Au the isomer shift comes out as +1.56 mm/s.", "By Löwdin's projections in the DFT code, Au's d orbitals hold 9.76 electrons, and dxy + dx²−y² − (dxz + dyz)/2 − dz² is +0.02, with z along the axis of Vzz. These counts move charge from anions to cations, so they compare only between sites with like neighbours, and to about 0.03 electron. A positive imbalance makes Vzz more positive, but uneven p orbitals, which aren't counted, often outweigh it.", "The isomer shift is against a source in Pt, from the density at the nucleus by a straight line that is fitted to the measured shifts of 12 sites. It misses those by nearly a fifth of their range, so the shift isn't given as a value."]}, "run_times": {"this_property": ["r²SCAN single point with electric field gradients (4 atoms, 17,136 k-points): 24 s on 16 vCPUs (Intel Xeon).", "r²SCAN single point with electric field gradients on a coarser k-mesh as a check (4 atoms, 6,552 k-points): 95 s on 4 vCPUs (Intel Xeon).", "r²SCAN single point (4 atoms, 3,630 k-points): 48 s on 4 vCPUs (Intel Xeon).", "Together these used 16 vCPU-minutes."]}}